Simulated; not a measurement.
{"formula": "PdSnSe", "space_group": "P2_13", "property": "optical response and colour of a metal", "method": {"name": "r²SCAN", "program": "dft", "known_error": "In our tests on 21 metals, its reflectance near 633 nm missed the measured one by 4 percentage points in the median, but by 19 to 28 in copper, TiN and AuAl₂, and in an earlier test by 38 in VN."}, "notes": ["The spectrum is that of independent particles, without local fields or spin–orbit coupling. The free electrons' damping isn't calculated, but taken as 0.1 eV. The transitions between bands are smeared by 0.1 eV, and their lifetimes, which would smooth peaks and dips, are left out.", "A reflectance is a flat surface's at normal incidence, and the colour is that of its mirror reflection in daylight. They and ε are means over polarisations. The film is free-standing and has that mean ε, and the sunlight is AM1.5G. The sphere is far smaller than the wavelength, and a value for a range is a mean over photon energy. The dip is the lowest clear local minimum from 390 to 750 nm, and its place is only rough."], "caution": "Some of these results are doubtful; see the notes after them.", "structure": {"cell": {"a": 6.331}, "sites": [["Pd", "4a", 0.0043, 0.0043, 0.0043], ["Sn", "4a", 0.3807, 0.3807, 0.3807], ["Se", "4a", 0.6249, 0.6249, 0.6249]], "relaxed_in": "r²SCAN", "starting_structure": "a calculated one, made by putting other elements into a structure from the Materials Project or the Crystallography Open Database and relaxing it with the learned potential PET-OMat"}, "values": {"unscreened_plasma_energy_of_free_electrons_eV": null, "lowest_plasmon_eV": null, "interband_onset_eV": null, "reflectance_percent": {"450 nm": 49, "550 nm": 48, "633 nm": 51, "650 nm": 50}, "permittivity_at_633_nm": {"ε1": 11, "ε2": 23}, "dip_in_reflectance": {"wavelength_nm": 690, "reflectance_percent": 48}, "interband_ε2": {"0.5 eV": 14, "0.75 eV": 14, "1 eV": 31, "1.25 eV": 36, "1.5 eV": 24, "2 eV": 24, "3 eV": 17, "5 eV": 7.3}, "colour_CIELAB": {"L*": 76, "a*": 1, "b*": 1, "C*": 2}, "sunlight_absorbed_by_an_opaque_piece_percent": 48, "daylight_through_a_10_nm_film_percent": 22, "absorption_of_a_small_sphere_in_water_um2_per_um3": {"400 to 700 nm": 12, "700 to 1350 nm": 3.9}, "mean_interband_ε2_from_800_to_2500_nm": 25}, "ground_state": {"method": "r²SCAN", "program": "dft", "energy_above_hull_meV_per_atom": 10, "magnetic_order": "none"}, "notes_on_the_results": {"notes": ["In this method it is a semimetal, whose few free carriers depend on how the Fermi level is smeared. Their plasma energy comes out about 0.8 eV, which is too rough to count as a value, and the plasmon gets none either.", "Up to 8 eV, the mean ε₂ of the transitions between bands has a local peak of 37 at 1.2 eV. It is already over 1 at 0.3 eV, the lowest energy that is looked at, so no onset is given.", "The absorption of a small sphere of it in water has no strong, clear peak between 0.5 and 5 eV, but rises to 68 μm² per μm³ by 5 eV. The sphere's plasmon needs ε₁ near −3.5 and a small ε₂.", "The remaining notes are on the crystal's structure and ground state.", "The crystal lies 10 meV per atom above another structure of this formula, one from our own calculations in space group Pca2_1.", "The ground state's bands, in r²SCAN, touch or overlap only slightly, and that functional can close a real gap."]}, "run_times": {"this_property": ["r²SCAN single point with independent-particle optics (12 atoms, 250 k-points, 189 bands, k·p interpolation between the k-points): 2.9 min on 4 vCPUs (Intel Xeon)."]}}